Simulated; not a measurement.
{"formula": "K2CdZnCl6", "space_group": "R-3", "property": "orbital make-up of the electronic states", "method": {"name": "r²SCAN+rVV10, with Löwdin's projections of the states", "program": "our DFT code", "known_error": "In our tests on 61 crystals, our DFT code and VASP agreed within 0.05 eV on a centre and 1 point on a share nine times in ten, but another choice of orbitals often changes a share by 10 to 60% of itself, and typically moves a centre by 0.1 eV, or by 0.3 for an early metal's d and 0.7 for a metal's p."}, "notes": ["Our DFT code projects the states on free atoms' orbitals, made orthogonal by Löwdin's method, and our own script averages over energy, so counts and shares are approximate.", "A shell's centre is the mean energy of the middle 80% of its filled states, over all its element's atoms, and its marks are the means around their 10% and 90% points. Its count includes its share of the bonds, so a formally empty shell has one too.", "In our tests against measurement (in arXiv:1505.05245 and arXiv:2007.11150), r²SCAN put the d states of Zn and Cd 1.6 to 3.2 eV too high.", "Energies are from the valence-band top, and states are counted down to −17 eV. A shell may have gaps between its marks, so its centre is a mean and needn't be a level. Weight in a distant band can pull a mark far out, and the centre too.", "The shares of the highest filled and the lowest empty state are means over any states that are degenerate with them. Those within 0.3 eV can differ, since a flatter band nearby can outweigh that state.", "The remaining notes are on the crystal's structure and ground state.", "The gap of a halide in r²SCAN+rVV10 is typically 25 to 35% too narrow, by our tests."], "caution": "Some of these results are doubtful; see the notes after them.", "values": {"filled_shells": {"K 3p": {"electrons_per_atom": 6.0, "centre_eV": -11.4, "lower_mark_eV": -11.4, "upper_mark_eV": -11.4}, "Cd 4d": {"electrons_per_atom": 10.0, "centre_eV": -6.78, "lower_mark_eV": -7.0, "upper_mark_eV": -6.2}, "Zn 3d": {"electrons_per_atom": 10.0, "centre_eV": -5.08, "lower_mark_eV": -5.3, "upper_mark_eV": -4.2}, "Cl 3p": {"electrons_per_atom": 5.7, "centre_eV": -1.38, "lower_mark_eV": -3.6, "upper_mark_eV": -0.4}}, "shares_within_0.3_eV_of_the_valence_band_top_percent": {"Cl 3p": 93, "Zn 3d": 4, "Cd 4d": 3, "the rest": 1}, "shares_within_0.3_eV_of_the_conduction_band_bottom_percent": {"Cl 3p": 12, "the rest": 88}, "shares_of_the_highest_filled_state_percent": {"Cl 3p": 90, "Zn 3d": 6, "Cd 4d": 4}, "shares_of_the_lowest_empty_state_percent": {"Cl 3p": 10, "the rest": 90}}, "structure": {"cell": {"a": 7.104, "c": 16.903}, "sites": [["K", "6c", 0, 0, 0.2521], ["Cd", "3a", 0, 0, 0], ["Zn", "3b", 0, 0, 0.5], ["Cl", "18f", 0.0126, 0.4424, 0.2483]], "relaxed_in": "r²SCAN+rVV10", "starting_structure": "a calculated one from the Alexandria database"}, "ground_state": {"method": "r²SCAN+rVV10", "program": "our DFT code", "energy_above_hull_meV_per_atom": 39, "magnetic_order": "none"}, "notes_on_the_results": {"notes": ["The highest energy at which K 3p holds most of the states is −11.34 eV, and the next band begins 4.30 eV above that.", "The rest of the states lies in shells that aren't named, such as most elements' outer s, or in no orbital, as between the atoms. At the conduction-band bottom it is so large that the named shells are a poor description. Most metals' empty p shells aren't projected on, so their neighbours' counts and shares take in part of that weight."]}, "run_times": {"this_property": ["Our DFT code, r²SCAN+rVV10 single point with density of states (10 atoms, 5×5×5 k-mesh, 10×10×10 k-mesh for the density of states): 11 s on 16 vCPUs (AMD EPYC)."]}}